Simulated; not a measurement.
{"formula": "BiAlS", "space_group": "C2/m", "property": "plasma frequency and Fermi velocity", "method": {"name": "r²SCAN+rVV10", "program": "The DFT code and BoltzTraP2 26.3.1", "known_error": "In our tests on 28 metals, its plasma frequencies missed the measured ones by 13% in the median and were mostly too high, most of all in the magnets Fe and FeSn, at 1.7 and 2.6 times the measured."}, "notes": ["BoltzTraP2 interpolated the bands from 1822 irreducible k-points. The sums over the Fermi surface are at 300 K, without spin–orbit coupling. The plasma frequency is Drude's, unscreened. All electrons are taken to have one mean free path λ, which isn't calculated. Correlations that make electrons heavier are left out."], "caution": "Some of these results are doubtful; see the notes after them.", "values": {"plasma_frequency_eV": 3.89, "rms_fermi_velocity_1e5_m_per_s": 14.7, "resistivity_times_mean_free_path_1e-16_ohm_m2": 47.6, "lowest_plasma_frequency_eV": 0.18, "highest_plasma_frequency_eV": 6.72, "resistivity_times_mean_free_path_along_best_axis_1e-16_ohm_m2": 15.9, "resistivity_times_mean_free_path_along_worst_axis_1e-16_ohm_m2": null}, "structure": {"cell": {"a": 16.747, "b": 3.425, "c": 6.035, "beta": 102.91}, "sites": [["Bi", "4i", 0.053, 0, 0.2397], ["Al", "4i", 0.1754, 0, 0.0127], ["S", "4i", 0.3112, 0, 0.2281]], "relaxed_in": "r²SCAN+rVV10", "starting_structure": "a calculated one from the Alexandria database"}, "ground_state": {"method": "r²SCAN+rVV10", "program": "dft", "energy_above_hull_meV_per_atom": 70, "magnetic_order": "none"}, "notes_on_the_results": {"notes": ["The plasma frequency is 6.72 eV along b, 0.38 at 2° from c and 0.18 at 2° from the normal to the bc plane, with a root mean square of 3.89. On their own k-mesh, these sums have 0.076 states per eV and atom at the Fermi level.", "The resistivity times λ is 15.9 × 10⁻¹⁶ Ω m² along b, 5000 at 3° from c and 21000 at 3° from the normal to the bc plane, with a harmonic mean of 47.6. A product of over 999 isn't given as a value, since it is only rough, and the k-mesh's noise can make it far too low.", "A plasma frequency under 0.2 eV may be mostly the k-mesh's noise.", "Its free electrons move almost only along one direction. Such a metal often opens a gap by a Peierls distortion, which needs a larger cell or less symmetry than the relaxation allows.", "The remaining notes are on the crystal's structure and ground state.", "The crystal's relaxation began in space group P-1 with 6 atoms in the primitive cell, and ended within 0.03 Å of the higher symmetry of space group C2/m."]}, "run_times": {"this_property": ["r²SCAN+rVV10 single point with band energies, 5 runs (6 atoms, 280 k-points): from 10 s (bands at 242 k-points) to 25 s (bands at 1,822 k-points) on 16 vCPUs (AMD EPYC), summing to 85 s.", "BoltzTraP2, band interpolation and Boltzmann transport, 3 runs (6 atoms, 2 bands): from 5 s (242 irreducible k-points) to 12 s (1,822 irreducible k-points) on 4 vCPUs, summing to 22 s.", "Together these used 24 vCPU-minutes."]}}